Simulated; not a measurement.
{"formula": "CsKGeBr4", "space_group": "I4mm", "property": "band gap", "method": {"name": "HSE06, without phonons or spin–orbit coupling, but for the values that name the coupling", "program": "dft", "known_error": "In our tests on 31 oxides and halides of Zn, Cd, Ga, In, Ge, Sn or Sb, HSE06's gap was nearly always narrower than the measured one, by 0.55 eV on average."}, "notes": ["Coordinates of k are in the reciprocal axes of the conventional cell."], "values": {"band_gap_eV": 1.67, "gap_type": "direct", "valence_top_at": "zone-boundary point k = (0.5, 0.5, 0)", "conduction_bottom_at": "zone-boundary point k = (0.5, 0.5, 0)", "least_direct_gap_eV": 1.67, "band_gap_with_spin_orbit_eV": 1.6}, "structure": {"cell": {"a": 5.424, "c": 17.201}, "sites": [["Cs", "2a", 0, 0, 0], ["K", "2a", 0, 0, 0.2795], ["Ge", "2a", 0, 0, 0.6447], ["Br", "2a", 0, 0, 0.4703], ["Br", "2a", 0, 0, 0.7989], ["Br", "4b", 0, 0.5, 0.1475]], "relaxed_in": "r²SCAN+rVV10", "starting_structure": "a calculated one from the Alexandria database"}, "ground_state": {"method": "r²SCAN+rVV10", "program": "dft", "energy_above_hull_meV_per_atom": 50, "band_gap_eV": 1.3, "magnetic_order": "none"}, "notes_on_the_results": {"notes": ["The gap with spin–orbit coupling is HSE06's, less the 0.07 eV that the coupling takes from the gap in r²SCAN on this structure."]}, "run_times": {"this_property": ["HSE06 single point with band energies (7 atoms, 75 k-points, bands at 2 k-points): 18 s on 16 vCPUs (Intel Xeon).", "r²SCAN single point, 2 runs (7 atoms): 4 s (36 k-points) and 18 s (147 k-points) on 4 vCPUs (Intel Xeon).", "r²SCAN single point with band energies, 6 runs (7 atoms, 36 k-points): from 7 s (bands at 7 k-points) to 16 s (bands at 51 k-points) on 4 vCPUs (Intel Xeon), summing to 61 s.", "r²SCAN+SOC single point with band energies (7 atoms, 36 k-points, with a search for the band edges over many further k-points): 14 s on 16 vCPUs (Intel Xeon).", "Together these used 14 vCPU-minutes.", "Of these, the runs added for a study of the band edges with spin–orbit coupling (methods run: r²SCAN, r²SCAN+SOC) used 9.3 vCPU-minutes.", "A calculation may also rest on runs that weren't added for it."]}}